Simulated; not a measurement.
{"formula": "Li4MnCr3O8", "space_group": "C2/m", "property": "electric field gradients and quadrupole couplings", "method": {"name": "r²SCAN+U (U = 1.7 eV on Mn and 1 eV on Cr)", "program": "dft", "known_error": "In our tests on 74 crystals, none a known magnet or with a U, 83 quadrupole couplings lay typically 10% from the measured ones, but small ones can be far off, and in four salts with nearly degenerate d orbitals Fe's Mössbauer splittings were mostly 1.6 to 3 times too large."}, "notes": ["The gradients are for atoms at rest. Vzz is the tensor's principal value of largest size. A coupling is the size of eQVzz/h, for the isotope's tabulated quadrupole moment Q (Stone, IAEA, INDC(NDS)-0833, 2021). A site's number counts its element's sites in the structure's order.", "The remaining notes are on the crystal's structure and ground state.", "In our tests on oxides, the gap in r²SCAN with a U missed measured ones by 0.5 eV on average, and was about as often too wide as too narrow.", "r²SCAN+U can choose the wrong magnetic order, or give one to a crystal that really has none."], "caution": "Some of these results are doubtful; see the notes after them.", "values": {"sites": {"Li1": {"Vzz_1e21_V_per_m2": 0.067, "asymmetry": 0.03, "isotope": "7Li", "quadrupole_coupling_size_MHz": 0.065, "highest_NQR_line_MHz": 0.032}, "Li2": {"Vzz_1e21_V_per_m2": -0.175, "asymmetry": 0.25, "isotope": "7Li", "quadrupole_coupling_size_MHz": 0.17, "highest_NQR_line_MHz": 0.086}, "Li3": {"Vzz_1e21_V_per_m2": 0.112, "asymmetry": 0.41, "isotope": "7Li", "quadrupole_coupling_size_MHz": 0.108, "highest_NQR_line_MHz": 0.056}, "Mn": {"Vzz_1e21_V_per_m2": -5.22, "asymmetry": 0.2, "Vzz_axis": "at 86° to its shortest bond (to O)", "isotope": "55Mn", "quadrupole_coupling_size_MHz": 41.6, "highest_NQR_line_MHz": 12.4}, "Cr1": {"Vzz_1e21_V_per_m2": 0.57, "asymmetry": 0.07, "isotope": "53Cr", "quadrupole_coupling_size_MHz": 2.06, "highest_NQR_line_MHz": 1.03}, "Cr2": {"Vzz_1e21_V_per_m2": -2.28, "asymmetry": 0.79, "isotope": "53Cr", "quadrupole_coupling_size_MHz": 8.27, "highest_NQR_line_MHz": 4.54}, "O1": {"Vzz_1e21_V_per_m2": -2.25, "asymmetry": 0.54, "isotope": "17O", "quadrupole_coupling_size_MHz": 1.39, "highest_NQR_line_MHz": 0.397}, "O2": {"Vzz_1e21_V_per_m2": -1.48, "asymmetry": 0.66, "isotope": "17O", "quadrupole_coupling_size_MHz": 0.915, "highest_NQR_line_MHz": 0.256}, "O3": {"Vzz_1e21_V_per_m2": -1.83, "asymmetry": 0.83, "isotope": "17O", "quadrupole_coupling_size_MHz": 1.13, "highest_NQR_line_MHz": 0.308}}}, "structure": {"cell": {"a": 10.27, "b": 5.751, "c": 5.821, "beta": 124.77}, "sites": [["Li", "2a", 0, 0, 0], ["Li", "2b", 0, 0.5, 0], ["Li", "4f", 0.25, 0.25, 0.5], ["Mn", "2c", 0, 0, 0.5], ["Cr", "2d", 0, 0.5, 0.5], ["Cr", "4e", 0.25, 0.25, 0], ["O", "4i", 0.2584, 0, 0.7736], ["O", "4i", 0.2622, 0, 0.2505], ["O", "8j", 0.0117, 0.2437, 0.7431]], "relaxed_in": "r²SCAN+U (U = 1.7 eV on Mn and 1 eV on Cr)", "starting_structure": "a calculated one from the Materials Project"}, "ground_state": {"method": "r²SCAN+U", "program": "dft", "energy_above_hull_meV_per_atom": 16, "magnetic_order": "antiferromagnetic"}, "notes_on_the_results": {"notes": ["By Löwdin's projections, Mn's d orbitals hold 5.09 electrons, and dxy + dx²−y² − (dxz + dyz)/2 − dz² is −0.43, with z along the axis of Vzz. These counts move charge from anions to cations, so they compare only between sites with like neighbours, and to about 0.03 electron. A positive imbalance makes Vzz more positive, but uneven p orbitals, which aren't counted, often outweigh it.", "The gradients are those of the magnetic state, whose order, uneven filling of the orbitals or slight distortion can give a site a gradient or an asymmetry that the structure's symmetry forbids. Where it makes a site's atoms differ, the largest is given. Vzz runs from −1.83 to −1.63 at O3. An NQR line leaves out the hyperfine field of that order, which would split it.", "Where the asymmetry is near 1, Vzz's sign and axis say little.", "The remaining notes are on the crystal's structure and ground state.", "In its magnetic order, a distortion shifts atoms by up to 0.02 Å, which is averaged out in the structure that is given.", "The electrons with a U may settle in several states, and this is the lowest that a search found in this cell."]}, "run_times": {"this_property": ["r²SCAN+U single point with electric field gradients (32 atoms, 160 k-points, spin-polarised): 72 s on 16 vCPUs (Intel Xeon).", "r²SCAN+U single point (32 atoms, 160 k-points, spin-polarised): 2.1 min on 16 vCPUs (Intel Xeon).", "Together these used 52 vCPU-minutes."]}}